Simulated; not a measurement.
{"material": "NbGa₃ on O-terminated diamond(001)", "family": "contacts to diamond", "design": {"semiconductor": "diamond", "face": "(001)", "contact": "NbGa3", "termination": "O"}, "name": "NbGa₃ on O-terminated diamond(001)", "semiconductor": "diamond", "semiconductor_face": "(001)", "contact": "NbGa3", "contact_structure": "relaxed from COD 8107412", "contact_space_group": "I4/mmm", "spin": "none, so any magnetic order is left out", "terminating_element": "O", "segregated_element": null, "method": "Periodic cells of alternating semiconductor and contact, each with two interfaces and its own orientation of the contact, which takes the strain. The learned potential PET-MAD chose each cell's endings and arrangement. Our DFT code then relaxed all but the semiconductor's middle in r²SCAN (PAW, 480 eV). A barrier joins r²SCAN's Fermi level to the bulk's HSE06 band edges through the electrostatic potential in that middle, with spin–orbit coupling in the valence edge. It and the interface energy are means of the cell's two interfaces. The interface energy is against the bulk semiconductor and the strained contact, whose strain energy is the learned potential's, at the chemical potentials given, which are in the middle of any range that is left free, and against the pure element for any added atoms. That with no reservoir has each cell at the potentials that favour it least, of those that the two crystals allow. A relaxation has settled once its forces are under 0.12 eV/Å and the next step promises under 0.03 eV, or once they are under 0.35 eV/Å and two steps have gained under 0.03 eV.", "check_against_measurements": {"summary": "This method failed its comparison with measurements on such contacts. Against published hole barriers of 38 contacts on bare or terminated diamond, it was 0.62 eV off (root mean square), and 0.31 eV too high on average. The difference between two contacts or terminations was 0.66 eV off, which ties with the 0.67 eV of predicting none. Compounds and interface energies are unchecked. That comparison came before terminated faces were made to keep their order, and a rerun of most of those cases was no better. The calculated gap is 5.30 eV, against a measured 5.47 (as quoted by Baumann and Nemanich, Journal of Applied Physics 83, 2072, 1998). So these values are this method's, and aren't known to be a real contact's.", "properties": {}}, "notes": ["the interface energy includes the added atoms' binding, against their own gas or crystal, so it can be negative", "every interface is clean and at 0 K; the search lets the outer 3 to 4 Å of each crystal mix, which for a reactive metal can take up most or all of the contact, as that may be only 11 Å thick", "the search is short and can miss the lowest arrangement, and the barriers have no image lowering or band bending", "the k-mesh is shifted to leave out the zone's centre, so states at a band's very edge aren't sampled; a negative barrier means that the Fermi level lies in the band, and its size is rough", "VASP supplied the band edges' small steps from the k-mesh to the true extrema, and the spin–orbit shift", "each face has one terminating atom for each of its outer atoms, and the search favoured arrangements that keep that layer on it under the contact"], "electron_barrier_eV": 3.19, "hole_barrier_eV": 2.11, "hse06_band_gap_eV": 5.3, "interface_energy_J_per_m2": -2.11, "interface_energy_with_no_reservoir_J_per_m2": -1.95, "values_are": "means over the cells", "cells_without_a_result": 0, "barrier_standard_error_eV": 0.56, "barrier_standard_error_is": "from the difference between a cell's two interfaces", "chemical_potentials_against_the_elements_eV": {"C": 0.0, "Nb": -0.69, "Ga": -0.23}, "cells": [{"contact_face": "(001)", "contact_strains_percent": [-0.4, -0.4], "area_angstrom2": 57.1, "formula": "C180Ga45Nb16O18", "electron_barrier_eV": 2.82, "hole_barrier_eV": 2.48, "interface_energy_J_per_m2": -1.45, "rough_electron_barriers_at_the_semiconductors_upper_and_lower_faces_from_the_field_in_its_middle_eV": [2.92, 2.72], "k_mesh": [4, 4, 1], "largest_force_eV_per_angstrom": 0.186, "relaxation_settled": true, "thickest_mixed_layer_angstrom": 0.0, "contact_atoms": 61, "contact_atoms_over_3.6_angstrom_from_the_semiconductors": 48, "structure_from_the_learned_potential": {"lattice_angstrom": [[7.553, 0.0, 0.0], [0.0, 7.553, 0.0], [-1.143, -0.02, 37.938]], "species": ["Nb", "Nb", "Nb", "Ga", "Ga", "Ga", "Ga", "Nb", "Ga", "Ga", "Ga", "Ga", "Ga", "O", "O", "O", "O", "O", "O", "O", "O", "O", "C", "C", "C", "C", "C", "C", "C", "C", "C", "C", "C", "C", "C", "C", "C", "C", "C", "C", "C", "C", "C", "C", "C", "C", "C", "C", "C", "C", "C", "C", "C", "C", "C", "C", "C", "C", "C", "C", "C", "C", "C", "C", "C", "C", "C", "C", "C", "C", "C", "C", "C", "C", "C", "C", "C", "C", "C", "C", "C", "C", "C", "C", "C", "C", "C", "C", "C", "C", "C", "C", "C", "C", "C", "C", "C", "C", "C", "C", "C", "C", "C", "C", "C", "C", "C", "C", "C", "C", "C", "C", "C", "C", "C", "C", "C", "C", "C", "C", "C", "C", "C", "C", "C", "C", "C", "C", "C", "C", "C", "C", "C", "C", "C", "C", "C", "C", "C", "C", "C", "C", "C", "C", "C", "C", "C", "C", "C", "C", "C", "C", "C", "C", "C", "C", "C", "C", "C", "C", "C", "C", "C", "C", "C", "C", "C", "C", "C", "C", "C", "C", "C", "C", "C", "C", "C", "C", "C", "C", "C", "C", "C", "C", "C", "C", "C", "C", "C", "C", "C", "C", "C", "C", "C", "C", "C", "C", "C", "C", "C", "C", "O", "O", "O", "O", "O", "O", "O", "O", "O", "Nb", "Nb", "Ga", "Ga", "Ga", "Ga", "Nb", "Nb", "Ga", "Ga", "Ga", "Ga", "Ga", "Ga", "Ga", "Ga", "Nb", "Nb", "Nb", "Nb", "Ga", "Ga", "Ga", "Ga", "Ga", "Ga", "Ga", "Ga", "Ga", "Ga", "Ga", "Ga", "Nb", "Nb", "Nb", "Nb", "Ga", "Ga", "Ga", "Ga", "Ga", "Ga", "Ga", "Ga", "Ga", "Ga", "Ga", "Ga"], "cartesian_positions_angstrom": [[5.513, 6.317, -12.069], [1.694, 6.316, -12.031], [5.449, 2.538, -12.008], [7.312, 0.609, -11.802], [7.306, 4.471, -11.832], [3.628, 4.519, -11.737], [3.625, 0.562, -11.722], [1.672, 2.552, -11.664], [3.799, 2.545, -9.962], [6.988, 2.55, -9.925], [1.598, 0.184, -9.779], [1.582, 4.784, -9.796], [6.233, 6.305, -9.483], [0.085, 4.988, -8.473], [0.097, 0.053, -8.471], [5.213, 4.965, -8.304], [2.683, 0.108, -8.304], [2.666, 4.927, -8.315], [5.21, 0.068, -8.294], [4.045, 2.514, -8.0], [6.551, 2.533, -7.959], [1.313, 2.512, -7.827], [0.455, 5.023, -7.122], [0.464, 0.017, -7.118], [4.985, 2.522, -7.113], [5.078, 5.03, -7.096], [5.072, 0.015, -7.085], [2.128, 0.025, -7.075], [2.12, 5.013, -7.083], [0.027, 2.517, -7.045], [2.308, 2.511, -6.94], [5.036, 6.294, -6.295], [0.105, 6.297, -6.285], [5.044, 3.779, -6.264], [5.041, 1.269, -6.26], [2.44, 6.294, -6.241], [0.056, 3.788, -6.227], [0.052, 1.248, -6.223], [2.475, 1.256, -6.195], [2.476, 3.776, -6.208], [6.335, 6.295, -5.398], [3.751, 6.295, -5.384], [6.313, 1.244, -5.359], [6.315, 3.791, -5.367], [3.764, 3.786, -5.357], [3.765, 1.254, -5.352], [1.265, 6.291, -5.286], [1.248, 3.755, -5.272], [1.242, 1.274, -5.268], [6.304, 5.04, -4.476], [6.302, 7.546, -4.471], [6.302, 2.522, -4.465], [3.772, 5.041, -4.468], [3.776, 7.549, -4.467], [3.774, 2.522, -4.459], [1.259, 7.548, -4.418], [1.259, 5.033, -4.419], [1.253, 2.515, -4.406], [0.0, 0.0, -3.561], [0.0, 2.518, -3.561], [0.0, 5.036, -3.561], [2.518, 0.0, -3.561], [2.518, 2.518, -3.561], [2.518, 5.036, -3.561], [5.036, 0.0, -3.561], [5.036, 2.518, -3.561], [5.036, 5.036, -3.561], [0.0, 1.259, -2.67], [0.0, 3.777, -2.67], [0.0, 6.294, -2.67], [2.518, 1.259, -2.67], [2.518, 3.777, -2.67], [2.518, 6.294, -2.67], [5.036, 1.259, -2.67], [5.036, 3.777, -2.67], [5.036, 6.294, -2.67], [1.259, 6.294, -1.78], [1.259, 1.259, -1.78], [1.259, 3.777, -1.78], [3.777, 6.294, -1.78], [3.777, 1.259, -1.78], [3.777, 3.777, -1.78], [6.294, 6.294, -1.78], [6.294, 1.259, -1.78], [6.294, 3.777, -1.78], [1.259, 7.553, -0.89], [1.259, 2.518, -0.89], [1.259, 5.036, -0.89], [3.777, 7.553, -0.89], [3.777, 2.518, -0.89], [3.777, 5.036, -0.89], [6.294, 7.553, -0.89], [6.294, 2.518, -0.89], [6.294, 5.036, -0.89], [2.518, 5.036, 0.0], [2.518, 0.0, 0.0], [2.518, 2.518, 0.0], [5.036, 5.036, 0.0], [5.036, 0.0, 0.0], [5.036, 2.518, 0.0], [7.553, 5.036, 0.0], [7.553, 0.0, 0.0], [7.553, 2.518, 0.0], [2.518, 6.294, 0.89], [2.518, 1.259, 0.89], [2.518, 3.777, 0.89], [5.036, 6.294, 0.89], [5.036, 1.259, 0.89], [5.036, 3.777, 0.89], [7.553, 6.294, 0.89], [7.553, 1.259, 0.89], [7.553, 3.777, 0.89], [3.777, 3.777, 1.78], [3.777, 6.294, 1.78], [3.777, 1.259, 1.78], [6.294, 3.777, 1.78], [6.294, 6.294, 1.78], [6.294, 1.259, 1.78], [1.259, 3.777, 1.78], [1.259, 6.294, 1.78], [1.259, 1.259, 1.78], [3.777, 5.036, 2.67], [3.777, 7.553, 2.67], [3.777, 2.518, 2.67], [6.294, 5.036, 2.67], [6.294, 7.553, 2.67], [6.294, 2.518, 2.67], [1.259, 5.036, 2.67], [1.259, 7.553, 2.67], [1.259, 2.518, 2.67], [5.036, 2.518, 3.561], [5.036, 5.036, 3.561], [5.036, 0.0, 3.561], [7.553, 2.518, 3.561], [7.553, 5.036, 3.561], [7.553, 0.0, 3.561], [2.518, 2.518, 3.561], [2.518, 5.036, 3.561], [2.518, 0.0, 3.561], [2.514, 6.295, 4.449], [2.518, 3.779, 4.447], [2.519, 1.257, 4.447], [7.547, 3.778, 4.451], [7.547, 1.256, 4.45], [7.554, 6.294, 4.451], [5.038, 1.258, 4.449], [5.037, 3.778, 4.45], [5.039, 6.294, 4.45], [1.254, 6.296, 5.34], [1.249, 3.78, 5.332], [1.249, 1.258, 5.329], [3.785, 1.256, 5.333], [3.784, 3.781, 5.334], [3.778, 6.291, 5.332], [6.297, 6.294, 5.348], [6.292, 3.784, 5.355], [6.293, 1.255, 5.354], [1.249, 2.518, 6.206], [3.777, 2.518, 6.209], [1.248, 5.037, 6.224], [3.778, 5.038, 6.227], [1.256, 7.556, 6.224], [3.78, 7.548, 6.222], [6.298, 2.52, 6.244], [6.297, 5.048, 6.255], [6.294, 7.542, 6.251], [2.51, 2.519, 7.064], [2.511, 5.027, 7.085], [2.518, 0.007, 7.086], [5.024, 2.518, 7.117], [0.012, 2.518, 7.132], [0.006, 5.045, 7.15], [5.027, 5.047, 7.141], [5.026, 7.54, 7.14], [0.006, 7.546, 7.14], [2.522, 6.294, 7.941], [2.51, 1.301, 7.949], [2.512, 3.735, 7.954], [5.026, 3.8, 8.005], [5.023, 1.235, 8.006], [0.018, 1.243, 8.023], [0.019, 3.792, 8.028], [0.026, 6.3, 8.072], [4.993, 6.294, 8.074], [3.72, 3.77, 8.884], [3.714, 1.262, 8.882], [6.289, 3.785, 8.897], [1.302, 1.262, 8.899], [6.289, 1.249, 8.893], [1.304, 3.77, 8.904], [1.345, 6.289, 8.908], [3.68, 6.291, 8.94], [6.286, 6.293, 8.995], [3.953, 2.514, 9.608], [6.317, 2.515, 9.689], [1.688, 0.008, 9.722], [1.688, 5.023, 9.732], [3.316, 5.012, 9.751], [3.316, 0.019, 9.752], [6.27, 5.015, 9.79], [6.274, 0.021, 9.787], [1.231, 2.516, 9.805], [5.002, 2.517, 10.47], [7.436, 2.518, 10.517], [2.158, 2.515, 10.832], [6.238, 4.944, 11.018], [6.234, 0.091, 11.014], [1.231, 0.052, 11.019], [1.236, 4.97, 11.032], [3.696, 4.919, 11.066], [3.687, 0.114, 11.071], [2.385, 3.988, 12.542], [2.348, 1.034, 12.538], [4.043, 6.299, 12.571], [0.83, 6.281, 12.583], [4.676, 2.504, 12.778], [0.124, 2.527, 12.812], [6.24, 0.329, 13.095], [6.217, 4.702, 13.1], [4.327, 0.618, 15.042], [4.317, 4.422, 15.042], [0.555, 4.435, 15.055], [0.551, 0.612, 15.065], [2.443, 6.302, 14.996], [2.416, 2.518, 15.056], [6.204, 2.522, 15.179], [6.211, 6.297, 15.257], [4.312, 2.52, 17.295], [4.275, 6.298, 17.285], [0.556, 2.521, 17.306], [0.596, 6.297, 17.286], [6.213, 0.625, 17.294], [6.213, 4.415, 17.288], [2.436, 0.646, 17.186], [2.437, 4.394, 17.186], [4.31, 0.64, 19.461], [4.311, 4.4, 19.46], [0.556, 0.638, 19.465], [0.555, 4.403, 19.463], [6.212, 2.522, 19.477], [6.215, 6.298, 19.462], [2.43, 2.522, 19.46], [2.429, 6.298, 19.452], [2.424, 4.395, 21.636], [2.422, 0.647, 21.638], [6.223, 4.398, 21.634], [6.224, 0.644, 21.635], [4.324, 2.52, 21.701], [4.322, 6.298, 21.636], [0.549, 2.521, 21.726], [0.551, 6.297, 21.679], [2.428, 2.519, 23.9], [2.433, 6.298, 23.818], [6.209, 2.52, 23.882], [6.22, 6.301, 23.805], [4.315, 4.425, 23.816], [4.317, 0.617, 23.821], [0.556, 4.403, 23.883], [0.556, 0.642, 23.895]]}, "structure_relaxed_in_r2scan": {"lattice_angstrom": [[7.553, 0.0, 0.0], [0.0, 7.553, 0.0], [-1.342, -0.003, 38.122]], "species": ["Nb", "Nb", "Nb", "Ga", "Ga", "Ga", "Ga", "Nb", "Ga", "Ga", "Ga", "Ga", "Ga", "O", "O", "O", "O", "O", "O", "O", "O", "O", "C", "C", "C", "C", "C", "C", "C", "C", "C", "C", "C", "C", "C", "C", "C", "C", "C", "C", "C", "C", "C", "C", "C", "C", "C", "C", "C", "C", "C", "C", "C", "C", "C", "C", "C", "C", "C", "C", "C", "C", "C", "C", "C", "C", "C", "C", "C", "C", "C", "C", "C", "C", "C", "C", "C", "C", "C", "C", "C", "C", "C", "C", "C", "C", "C", "C", "C", "C", "C", "C", "C", "C", "C", "C", "C", "C", "C", "C", "C", "C", "C", "C", "C", "C", "C", "C", "C", "C", "C", "C", "C", "C", "C", "C", "C", "C", "C", "C", "C", "C", "C", "C", "C", "C", "C", "C", "C", "C", "C", "C", "C", "C", "C", "C", "C", "C", "C", "C", "C", "C", "C", "C", "C", "C", "C", "C", "C", "C", "C", "C", "C", "C", "C", "C", "C", "C", "C", "C", "C", "C", "C", "C", "C", "C", "C", "C", "C", "C", "C", "C", "C", "C", "C", "C", "C", "C", "C", "C", "C", "C", "C", "C", "C", "C", "C", "C", "C", "C", "C", "C", "C", "C", "C", "C", "C", "C", "C", "C", "C", "C", "O", "O", "O", "O", "O", "O", "O", "O", "O", "Nb", "Nb", "Ga", "Ga", "Ga", "Ga", "Nb", "Nb", "Ga", "Ga", "Ga", "Ga", "Ga", "Ga", "Ga", "Ga", "Nb", "Nb", "Nb", "Nb", "Ga", "Ga", "Ga", "Ga", "Ga", "Ga", "Ga", "Ga", "Ga", "Ga", "Ga", "Ga", "Nb", "Nb", "Nb", "Nb", "Ga", "Ga", "Ga", "Ga", "Ga", "Ga", "Ga", "Ga", "Ga", "Ga", "Ga", "Ga"], "cartesian_positions_angstrom": [[5.645, 6.298, -12.154], [1.809, 6.298, -12.098], [5.574, 2.521, -12.129], [7.444, 0.598, -11.899], [7.443, 4.444, -11.904], [3.766, 4.522, -11.708], [3.765, 0.521, -11.706], [1.826, 2.523, -11.693], [4.043, 2.522, -9.996], [7.13, 2.522, -10.06], [1.662, 0.17, -9.832], [1.662, 4.855, -9.834], [6.308, 6.296, -9.553], [0.105, 4.985, -8.469], [0.107, 0.051, -8.469], [5.254, 4.985, -8.292], [2.69, 0.093, -8.297], [2.687, 4.941, -8.296], [5.256, 0.057, -8.294], [4.184, 2.52, -8.128], [6.484, 2.517, -7.883], [1.24, 2.518, -7.825], [0.454, 5.022, -7.133], [0.454, 0.012, -7.133], [5.125, 2.52, -7.193], [5.082, 5.028, -7.094], [5.082, 0.01, -7.096], [2.137, 0.023, -7.08], [2.136, 5.011, -7.078], [0.04, 2.517, -7.026], [2.301, 2.518, -6.969], [5.033, 6.297, -6.284], [0.096, 6.294, -6.292], [5.051, 3.772, -6.273], [5.05, 1.266, -6.275], [2.444, 6.295, -6.24], [0.054, 3.789, -6.217], [0.052, 1.246, -6.217], [2.464, 1.265, -6.208], [2.466, 3.769, -6.206], [6.331, 6.296, -5.394], [3.752, 6.295, -5.385], [6.311, 1.241, -5.36], [6.312, 3.795, -5.358], [3.77, 3.773, -5.371], [3.768, 1.262, -5.373], [1.261, 6.294, -5.289], [1.25, 3.762, -5.267], [1.249, 1.273, -5.269], [6.303, 5.043, -4.472], [6.303, 7.548, -4.471], [6.302, 2.517, -4.464], [3.775, 5.036, -4.476], [3.774, 7.554, -4.475], [3.777, 2.517, -4.467], [1.256, 7.552, -4.421], [1.255, 5.038, -4.42], [1.253, 2.517, -4.407], [0.0, 0.0, -3.561], [0.0, 2.518, -3.561], [0.0, 5.036, -3.561], [2.518, 0.0, -3.561], [2.518, 2.518, -3.561], [2.518, 5.036, -3.561], [5.036, 0.0, -3.561], [5.036, 2.518, -3.561], [5.036, 5.036, -3.561], [0.0, 1.259, -2.67], [0.0, 3.777, -2.67], [0.0, 6.294, -2.67], [2.518, 1.259, -2.67], [2.518, 3.777, -2.67], [2.518, 6.294, -2.67], [5.036, 1.259, -2.67], [5.036, 3.777, -2.67], [5.036, 6.294, -2.67], [1.259, 6.294, -1.78], [1.259, 1.259, -1.78], [1.259, 3.777, -1.78], [3.777, 6.294, -1.78], [3.777, 1.259, -1.78], [3.777, 3.777, -1.78], [6.294, 6.294, -1.78], [6.294, 1.259, -1.78], [6.294, 3.777, -1.78], [1.259, 7.553, -0.89], [1.259, 2.518, -0.89], [1.259, 5.036, -0.89], [3.777, 7.553, -0.89], [3.777, 2.518, -0.89], [3.777, 5.036, -0.89], [6.294, 7.553, -0.89], [6.294, 2.518, -0.89], [6.294, 5.036, -0.89], [2.518, 5.036, 0.0], [2.518, 0.0, 0.0], [2.518, 2.518, 0.0], [5.036, 5.036, 0.0], [5.036, 0.0, 0.0], [5.036, 2.518, 0.0], [7.553, 5.036, 0.0], [7.553, 0.0, 0.0], [7.553, 2.518, 0.0], [2.518, 6.294, 0.89], [2.518, 1.259, 0.89], [2.518, 3.777, 0.89], [5.036, 6.294, 0.89], [5.036, 1.259, 0.89], [5.036, 3.777, 0.89], [7.553, 6.294, 0.89], [7.553, 1.259, 0.89], [7.553, 3.777, 0.89], [3.777, 3.777, 1.78], [3.777, 6.294, 1.78], [3.777, 1.259, 1.78], [6.294, 3.777, 1.78], [6.294, 6.294, 1.78], [6.294, 1.259, 1.78], [1.259, 3.777, 1.78], [1.259, 6.294, 1.78], [1.259, 1.259, 1.78], [3.777, 5.036, 2.67], [3.777, 7.553, 2.67], [3.777, 2.518, 2.67], [6.294, 5.036, 2.67], [6.294, 7.553, 2.67], [6.294, 2.518, 2.67], [1.259, 5.036, 2.67], [1.259, 7.553, 2.67], [1.259, 2.518, 2.67], [5.036, 2.518, 3.561], [5.036, 5.036, 3.561], [5.036, 0.0, 3.561], [7.553, 2.518, 3.561], [7.553, 5.036, 3.561], [7.553, 0.0, 3.561], [2.518, 2.518, 3.561], [2.518, 5.036, 3.561], [2.518, 0.0, 3.561], [2.519, 6.294, 4.451], [2.517, 3.778, 4.45], [2.518, 1.258, 4.45], [7.55, 3.778, 4.452], [7.549, 1.257, 4.452], [7.553, 6.294, 4.453], [5.038, 1.257, 4.451], [5.039, 3.778, 4.452], [5.038, 6.294, 4.454], [1.257, 6.294, 5.339], [1.25, 3.778, 5.335], [1.25, 1.258, 5.334], [3.784, 1.258, 5.334], [3.784, 3.778, 5.334], [3.779, 6.295, 5.34], [6.298, 6.295, 5.352], [6.295, 3.779, 5.353], [6.294, 1.257, 5.353], [1.251, 2.517, 6.216], [3.782, 2.518, 6.215], [1.256, 5.035, 6.227], [3.78, 5.035, 6.226], [1.256, 7.554, 6.226], [3.781, 7.554, 6.227], [6.295, 2.518, 6.246], [6.296, 5.045, 6.252], [6.298, 7.544, 6.253], [2.514, 2.517, 7.076], [2.518, 5.026, 7.094], [2.517, 0.01, 7.094], [5.027, 2.518, 7.128], [0.009, 2.518, 7.135], [0.009, 5.043, 7.148], [5.03, 5.051, 7.143], [5.031, 7.538, 7.143], [0.01, 7.546, 7.148], [2.519, 6.294, 7.943], [2.514, 1.304, 7.968], [2.515, 3.731, 7.968], [5.024, 3.803, 8.011], [5.024, 1.233, 8.011], [0.02, 1.246, 8.03], [0.02, 3.79, 8.03], [0.024, 6.295, 8.073], [5.004, 6.295, 8.081], [3.729, 3.772, 8.893], [3.729, 1.263, 8.893], [6.292, 3.788, 8.899], [1.299, 1.266, 8.918], [6.292, 1.248, 8.899], [1.3, 3.77, 8.917], [1.338, 6.293, 8.904], [3.686, 6.294, 8.935], [6.294, 6.295, 9.006], [3.945, 2.518, 9.648], [6.3, 2.518, 9.708], [1.68, 0.005, 9.726], [1.68, 5.03, 9.728], [3.318, 5.019, 9.748], [3.318, 0.017, 9.748], [6.282, 5.005, 9.809], [6.282, 0.031, 9.809], [1.21, 2.518, 9.842], [5.043, 2.518, 10.472], [7.436, 2.518, 10.522], [2.114, 2.518, 10.894], [6.22, 4.924, 11.035], [6.22, 0.111, 11.035], [1.225, 0.02, 11.01], [1.224, 5.015, 11.011], [3.694, 4.94, 11.05], [3.694, 0.096, 11.051], [2.326, 4.237, 12.569], [2.326, 0.8, 12.569], [4.189, 6.295, 12.571], [0.549, 6.295, 12.731], [4.397, 2.518, 12.889], [0.293, 2.518, 12.865], [6.146, 0.538, 13.15], [6.146, 4.498, 13.15], [4.259, 0.613, 15.101], [4.259, 4.424, 15.102], [0.446, 4.419, 15.124], [0.446, 0.618, 15.125], [2.363, 6.295, 15.051], [2.338, 2.518, 15.07], [6.119, 2.518, 15.21], [6.115, 6.295, 15.206], [4.219, 2.518, 17.321], [4.208, 6.295, 17.329], [0.488, 2.518, 17.327], [0.497, 6.295, 17.327], [6.128, 0.627, 17.356], [6.128, 4.41, 17.356], [2.355, 0.634, 17.29], [2.355, 4.403, 17.29], [4.231, 0.635, 19.546], [4.231, 4.402, 19.546], [0.474, 0.63, 19.546], [0.474, 4.407, 19.546], [6.133, 2.518, 19.536], [6.136, 6.295, 19.529], [2.351, 2.518, 19.54], [2.349, 6.295, 19.534], [2.345, 4.403, 21.698], [2.345, 0.634, 21.698], [6.141, 4.397, 21.698], [6.141, 0.64, 21.698], [4.239, 2.518, 21.791], [4.245, 6.295, 21.748], [0.472, 2.518, 21.817], [0.468, 6.295, 21.803], [2.355, 2.518, 23.994], [2.36, 6.295, 23.949], [6.119, 2.518, 23.939], [6.135, 6.295, 23.911], [4.232, 4.425, 23.913], [4.232, 0.612, 23.913], [0.482, 4.403, 23.992], [0.482, 0.634, 23.994]]}}, {"contact_face": "(001)", "contact_strains_percent": [-6.1, -6.1], "area_angstrom2": 25.4, "formula": "C88Ga15Nb6O8", "electron_barrier_eV": 3.56, "hole_barrier_eV": 1.74, "interface_energy_J_per_m2": -2.76, "rough_electron_barriers_at_the_semiconductors_upper_and_lower_faces_from_the_field_in_its_middle_eV": [2.45, 4.67], "k_mesh": [6, 6, 1], "largest_force_eV_per_angstrom": 0.27, "relaxation_settled": true, "thickest_mixed_layer_angstrom": 0.0, "contact_atoms": 21, "contact_atoms_over_3.6_angstrom_from_the_semiconductors": 17, "structure_from_the_learned_potential": {"lattice_angstrom": [[5.035, 0.0, 0.0], [0.0, 5.035, 0.0], [-0.136, -0.621, 35.594]], "species": ["Nb", "Nb", "Ga", "Ga", "Ga", "Ga", "O", "O", "O", "O", "C", "C", "C", "C", "C", "C", "C", "C", "C", "C", "C", "C", "C", "C", "C", "C", "C", "C", "C", "C", "C", "C", "C", "C", "C", "C", "C", "C", "C", "C", "C", "C", "C", "C", "C", "C", "C", "C", "C", "C", "C", "C", "C", "C", "C", "C", "C", "C", "C", "C", "C", "C", "C", "C", "C", "C", "C", "C", "C", "C", "C", "C", "C", "C", "C", "C", "C", "C", "C", "C", "C", "C", "C", "C", "C", "C", "C", "C", "C", "C", "C", "C", "C", "C", "C", "C", "C", "C", "O", "O", "O", "O", "Nb", "Nb", "Ga", "Ga", "Ga", "Ga", "Ga", "Ga", "Ga", "Nb", "Nb", "Ga", "Ga", "Ga", "Ga"], "cartesian_positions_angstrom": [[5.034, 5.04, -13.847], [2.514, 2.524, -13.825], [2.514, 5.04, -13.168], [5.031, 2.52, -13.15], [5.035, 5.039, -11.175], [2.518, 2.521, -11.021], [3.796, 3.797, -10.147], [1.248, 1.244, -10.148], [3.797, 1.249, -10.146], [1.245, 3.8, -10.145], [4.202, 3.784, -8.845], [0.84, 1.263, -8.849], [4.204, 1.269, -8.845], [0.841, 3.78, -8.844], [3.861, 2.526, -8.02], [1.176, 2.518, -8.02], [3.863, 5.047, -8.011], [1.177, 5.042, -8.008], [2.517, 2.519, -7.201], [2.521, 0.004, -7.195], [0.0, 2.522, -7.042], [0.001, 5.04, -7.036], [2.518, 3.778, -6.279], [2.515, 1.268, -6.274], [0.002, 3.778, -6.176], [5.036, 1.266, -6.181], [3.764, 1.258, -5.338], [1.278, 3.78, -5.341], [1.271, 1.266, -5.337], [3.759, 3.777, -5.341], [3.765, 5.037, -4.449], [1.269, 2.523, -4.448], [1.27, 5.041, -4.451], [3.767, 2.518, -4.452], [2.518, 2.518, -3.561], [2.518, 0.0, -3.561], [0.0, 2.518, -3.561], [0.0, 0.0, -3.561], [2.518, 3.777, -2.67], [2.518, 1.259, -2.67], [0.0, 3.777, -2.67], [0.0, 1.259, -2.67], [3.777, 1.259, -1.78], [3.777, 3.777, -1.78], [1.259, 1.259, -1.78], [1.259, 3.777, -1.78], [3.777, 2.518, -0.89], [3.777, 5.036, -0.89], [1.259, 2.518, -0.89], [1.259, 5.036, -0.89], [0.0, 0.0, 0.0], [0.0, 2.518, 0.0], [2.518, 0.0, 0.0], [2.518, 2.518, 0.0], [0.0, 1.259, 0.89], [0.0, 3.777, 0.89], [2.518, 1.259, 0.89], [2.518, 3.777, 0.89], [1.259, 3.777, 1.78], [1.259, 1.259, 1.78], [3.777, 3.777, 1.78], [3.777, 1.259, 1.78], [1.259, 0.0, 2.67], [1.259, 2.518, 2.67], [3.777, 0.0, 2.67], [3.777, 2.518, 2.67], [2.518, 2.518, 3.561], [2.518, 0.0, 3.561], [5.036, 2.518, 3.561], [5.036, 0.0, 3.561], [2.527, 1.257, 4.45], [2.525, 3.779, 4.442], [0.002, 3.778, 4.45], [0.008, 1.257, 4.451], [3.78, 1.258, 5.335], [3.773, 3.775, 5.332], [1.271, 3.78, 5.333], [1.273, 1.255, 5.337], [3.78, 2.518, 6.217], [3.78, 5.032, 6.223], [1.273, -0.001, 6.231], [1.271, 2.517, 6.223], [0.004, 2.516, 7.079], [5.042, 5.034, 7.095], [2.528, 5.036, 7.132], [2.528, 2.514, 7.133], [0.004, 1.284, 7.96], [0.004, 3.746, 7.963], [2.525, 1.237, 8.044], [2.516, 3.8, 8.042], [1.227, 1.255, 8.899], [3.823, 1.25, 8.904], [3.811, 3.782, 8.903], [1.228, 3.789, 8.905], [3.803, 2.516, 9.731], [0.838, 0.007, 9.742], [1.222, 2.52, 9.732], [4.212, 0.0, 9.744], [0.004, 2.529, 10.564], [2.527, 2.48, 10.59], [1.244, 5.043, 11.055], [3.818, 5.034, 11.068], [2.524, 0.955, 12.455], [0.036, 4.691, 12.727], [4.896, 2.16, 13.258], [2.583, 3.485, 13.536], [1.236, 0.737, 15.078], [3.72, 0.439, 15.133], [0.686, 3.352, 15.346], [2.445, 1.958, 17.2], [4.85, 4.366, 17.617], [2.342, 4.462, 17.332], [4.944, 1.851, 17.385], [1.135, 3.144, 19.634], [3.628, 0.653, 19.642], [3.632, 3.147, 19.655], [1.132, 0.645, 19.64]]}, "structure_relaxed_in_r2scan": {"lattice_angstrom": [[5.035, 0.0, 0.0], [0.0, 5.035, 0.0], [-0.049, -0.649, 35.724]], "species": ["Nb", "Nb", "Ga", "Ga", "Ga", "Ga", "O", "O", "O", "O", "C", "C", "C", "C", "C", "C", "C", "C", "C", "C", "C", "C", "C", "C", "C", "C", "C", "C", "C", "C", "C", "C", "C", "C", "C", "C", "C", "C", "C", "C", "C", "C", "C", "C", "C", "C", "C", "C", "C", "C", "C", "C", "C", "C", "C", "C", "C", "C", "C", "C", "C", "C", "C", "C", "C", "C", "C", "C", "C", "C", "C", "C", "C", "C", "C", "C", "C", "C", "C", "C", "C", "C", "C", "C", "C", "C", "C", "C", "C", "C", "C", "C", "C", "C", "C", "C", "C", "C", "O", "O", "O", "O", "Nb", "Nb", "Ga", "Ga", "Ga", "Ga", "Ga", "Ga", "Ga", "Nb", "Nb", "Ga", "Ga", "Ga", "Ga"], "cartesian_positions_angstrom": [[5.04, 5.042, -13.798], [2.51, 2.535, -13.771], [2.521, 5.054, -13.037], [5.03, 2.525, -13.035], [5.035, 5.041, -11.139], [2.512, 2.518, -10.972], [3.795, 3.794, -10.164], [1.232, 1.247, -10.149], [3.796, 1.248, -10.16], [1.232, 3.794, -10.153], [4.202, 3.774, -8.85], [0.83, 1.266, -8.833], [4.205, 1.265, -8.846], [0.829, 3.776, -8.837], [3.861, 2.52, -8.026], [1.184, 2.522, -8.02], [3.861, 5.037, -8.022], [1.182, 5.037, -8.012], [2.524, 2.522, -7.207], [2.525, 0.003, -7.21], [0.003, 2.516, -7.04], [-0.0, 5.038, -7.036], [2.52, 3.782, -6.283], [2.518, 1.261, -6.285], [0.003, 3.776, -6.185], [5.037, 1.261, -6.179], [3.762, 1.258, -5.341], [1.274, 3.774, -5.342], [1.276, 1.258, -5.339], [3.767, 3.775, -5.342], [3.764, 5.034, -4.451], [1.272, 2.517, -4.451], [1.271, 5.033, -4.452], [3.764, 2.517, -4.452], [2.518, 2.518, -3.561], [2.518, 0.0, -3.561], [0.0, 2.518, -3.561], [0.0, 0.0, -3.561], [2.518, 3.777, -2.67], [2.518, 1.259, -2.67], [0.0, 3.777, -2.67], [0.0, 1.259, -2.67], [3.777, 1.259, -1.78], [3.777, 3.777, -1.78], [1.259, 1.259, -1.78], [1.259, 3.777, -1.78], [3.777, 2.518, -0.89], [3.777, 5.036, -0.89], [1.259, 2.518, -0.89], [1.259, 5.036, -0.89], [0.0, 0.0, 0.0], [0.0, 2.518, 0.0], [2.518, 0.0, 0.0], [2.518, 2.518, 0.0], [0.0, 1.259, 0.89], [0.0, 3.777, 0.89], [2.518, 1.259, 0.89], [2.518, 3.777, 0.89], [1.259, 3.777, 1.78], [1.259, 1.259, 1.78], [3.777, 3.777, 1.78], [3.777, 1.259, 1.78], [1.259, 0.0, 2.67], [1.259, 2.518, 2.67], [3.777, 0.0, 2.67], [3.777, 2.518, 2.67], [2.518, 2.518, 3.561], [2.518, 0.0, 3.561], [5.036, 2.518, 3.561], [5.036, 0.0, 3.561], [2.516, 1.257, 4.448], [2.516, 3.778, 4.448], [0.0, 3.776, 4.453], [-0.003, 1.26, 4.453], [3.768, 1.259, 5.341], [3.769, 3.777, 5.339], [1.265, 3.777, 5.342], [1.263, 1.26, 5.341], [3.768, 2.519, 6.228], [3.768, 5.035, 6.232], [1.257, 0.001, 6.232], [1.264, 2.519, 6.23], [-0.003, 2.517, 7.089], [5.03, 5.037, 7.108], [2.513, 5.036, 7.137], [2.518, 2.519, 7.149], [0.0, 1.285, 7.972], [-0.003, 3.75, 7.972], [2.516, 1.236, 8.049], [2.514, 3.803, 8.051], [1.221, 1.251, 8.909], [3.813, 1.254, 8.91], [3.808, 3.786, 8.911], [1.221, 3.783, 8.911], [3.812, 2.518, 9.742], [0.837, 0.004, 9.76], [1.232, 2.514, 9.744], [4.2, 0.005, 9.765], [0.002, 2.531, 10.585], [2.52, 2.478, 10.579], [1.245, 5.028, 11.056], [3.811, 5.023, 11.069], [2.506, 0.917, 12.524], [0.035, 4.64, 12.743], [4.949, 2.1, 13.339], [2.534, 3.428, 13.602], [1.309, 0.739, 15.099], [3.76, 0.385, 15.134], [0.497, 3.383, 15.444], [2.525, 1.959, 17.41], [4.927, 4.339, 17.826], [2.419, 4.466, 17.341], [5.029, 1.815, 17.489], [1.218, 3.122, 19.802], [3.712, 0.636, 19.819], [3.717, 3.127, 19.848], [1.217, 0.63, 19.808]]}}], "notes_on_the_results": {"notes": ["the search could add or remove atoms at the chemical potentials given, as if from a reservoir, and the interface energy includes what that gained; had the two crystals been their only source, with pure elements left over, the same cells would give −1.95 J/m², or less if those elements reacted in turn"]}, "run_times": ["structure search with the learned potential PET-MAD, 4 runs (116 to 259 atoms): 626 to 1,123 s each on 16 vCPUs (AMD EPYC, Intel Xeon).", "r²SCAN relaxation in our DFT code, 2 runs (117 to 259 atoms): 239 to 1,828 s each on 16 vCPUs (AMD EPYC, Intel Xeon).", "r²SCAN single point in our DFT code, 2 runs (117 to 259 atoms): 278 to 2,119 s each on 16 vCPUs (Intel Xeon)."]}